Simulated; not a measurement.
{"formula": "ScNb2Si2", "space_group": "P4/mbm", "property": "plasma frequency and Fermi velocity", "method": {"name": "r²SCAN", "program": "The DFT code and BoltzTraP2 26.3.1", "known_error": "In our tests on 28 metals, its plasma frequencies missed the measured ones by 13% in the median and were mostly too high, most of all in the magnets Fe and FeSn, at 1.7 and 2.6 times the measured."}, "notes": ["BoltzTraP2 interpolated the bands from 138 irreducible k-points. The sums over the Fermi surface are at 300 K, without spin–orbit coupling. The plasma frequency is Drude's, unscreened. All electrons are taken to have one mean free path λ, which isn't calculated. Correlations that make electrons heavier are left out."], "values": {"plasma_frequency_eV": 3.37, "rms_fermi_velocity_1e5_m_per_s": 4.17, "resistivity_times_mean_free_path_1e-16_ohm_m2": 19.0, "lowest_plasma_frequency_eV": 1.79, "highest_plasma_frequency_eV": 5.27, "resistivity_times_mean_free_path_along_best_axis_1e-16_ohm_m2": 7.99, "resistivity_times_mean_free_path_along_worst_axis_1e-16_ohm_m2": 61.5}, "structure": {"cell": {"a": 6.898, "c": 3.455}, "sites": [["Sc", "2a", 0, 0, 0], ["Nb", "4h", 0.169, 0.669, 0.5], ["Si", "4g", 0.3754, 0.8754, 0]], "relaxed_in": "r²SCAN", "starting_structure": "a calculated one from the Alexandria database"}, "ground_state": {"method": "r²SCAN", "program": "dft", "energy_above_hull_meV_per_atom": 34, "magnetic_order": "none"}, "notes_on_the_results": {"notes": ["The plasma frequency is 1.79 eV in the ab plane and 5.27 along c, with a root mean square of 3.37. On their own k-mesh, these sums have 0.41 states per eV and atom at the Fermi level.", "The resistivity times λ is 61.5 × 10⁻¹⁶ Ω m² in the ab plane and 7.99 along c, with a harmonic mean of 19.0."]}, "run_times": {"this_property": ["r²SCAN single point with band energies (10 atoms, 256 k-points, bands at 60 k-points): 15 s on 4 vCPUs (AMD EPYC).", "r²SCAN single point with band energies, 2 runs (10 atoms, 256 k-points): 8 s (bands at 138 k-points) and 11 s (bands at 320 k-points) on 16 vCPUs (AMD EPYC).", "BoltzTraP2, band interpolation and Boltzmann transport, 2 runs (10 atoms): 3 s (6 bands, 60 irreducible k-points) and 3 s (7 bands, 138 irreducible k-points) on 4 vCPUs (AMD EPYC).", "Together these used 6.5 vCPU-minutes."]}}